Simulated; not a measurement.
{"formula": "LaNi12B6", "space_group": "Cmc2_1", "property": "relaxed structure and ground state", "method": {"name": "RPBE", "program": "dft", "in_general": "The crystal is relaxed with density functional theory in a plane-wave PAW code, using RPBE, a GGA functional, with spin. DFT starts from a learned potential's guess (PET-MAD or PET-OMat) where that lies near the starting structure, and from the starting structure too where the guess goes far. A few collinear magnetic orders are tried wherever a moment survives, and the relaxation keeps the starting symmetry unless such an order lowers it. All this is at 0 K, for perfectly ordered crystals, without zero-point energy, spin–orbit coupling, a Hubbard U or long-range dispersion forces."}, "structure": {"cell": {"a": 9.691, "b": 7.477, "c": 11.183}, "sites": [["La", "4a", 0, 0.1672, -0.0005], ["Ni", "4a", 0, 0.225, 0.3989], ["Ni", "4a", 0, 0.429, 0.5847], ["Ni", "8b", 0.1335, 0.0138, 0.2424], ["Ni", "8b", 0.1331, 0.3275, 0.7644], ["Ni", "8b", 0.1328, 0.3432, 0.2252], ["Ni", "8b", 0.1818, 0.1881, 0.5621], ["Ni", "8b", 0.1901, 0.4661, 0.4325], ["B", "4a", 0, 0.1643, 0.6677], ["B", "4a", 0, 0.4865, 0.3369], ["B", "8b", 0.2052, 0.1912, 0.3777], ["B", "8b", 0.2128, 0.4633, 0.6132]], "relaxed_in": "RPBE", "starting_structure": "a measured one from the Crystallography Open Database", "before_relaxation": {"space_group": "Cmc2_1", "cell": {"a": 9.598, "b": 7.414, "c": 11.075}, "sites": [["La", "4a", 0, 0.1672, 0], ["Ni", "4a", 0, 0.2219, 0.3993], ["Ni", "4a", 0, 0.4324, 0.5837], ["Ni", "8b", 0.1322, 0.0126, 0.2455], ["Ni", "8b", 0.1316, 0.3267, 0.7647], ["Ni", "8b", 0.133, 0.3425, 0.225], ["Ni", "8b", 0.182, 0.1872, 0.5621], ["Ni", "8b", 0.1919, 0.4661, 0.4317], ["B", "4a", 0, 0.167, 0.667], ["B", "4a", 0, 0.486, 0.34], ["B", "8b", 0.205, 0.197, 0.376], ["B", "8b", 0.216, 0.457, 0.614]]}}, "values": {"volume_Å3_per_atom": 10.66, "density_g_per_cm3": 7.44, "formation_energy_eV_per_atom": -0.388, "band_gap_eV": 0.0, "magnetic_order": "none"}, "measured": ["Measured at an unlisted temperature: a = 9.598 Å, b = 7.414 Å and c = 11.075 Å (Izvestiya Akademii Nauk SSSR, Neorganicheskie Materialy 26, 2220, 1990; COD 1511616). The relaxed volume is 2.8% larger. In the measured cell, the relaxed fractional coordinates put every atom within 0.06 Å of its measured place."], "notes_on_the_results": {"notes": ["Relaxed LaNi₁₂B₆: space group Cmc2_1, 38 atoms in the primitive cell, 10.66 Å³ per atom, 7.44 g/cm³", "Neighbours: La has 6 B at 3.11 to 3.34 Å and 18 Ni at 3.12 to 3.43 Å [5 more B at 3.60 to 3.71 Å]. Ni1 has 3 B (2 at 2.02 and 1 at 2.07 Å), 9 Ni at 2.49 to 2.69 Å and 1 La at 3.14 Å. Ni2 and Ni5 have 3 B at 2.06 to 2.19 Å, 9 Ni at 2.47 to 2.65 Å and 1 La at 3.12 to 3.17 Å [more B from 2.80 Å]. Ni3 has 3 B (1 at 2.04, 1 at 2.08 and 1 at 2.13 Å), 8 Ni at 2.47 to 2.75 Å and 2 La at 3.22 and 3.43 Å. Ni4 has 4 B at 2.02 to 2.12 Å, 8 Ni at 2.49 to 2.64 Å and 1 La at 3.16 Å. Ni6 and Ni7 have 4 B at 2.03 to 2.16 Å, 7 Ni at 2.49 to 2.75 Å and 2 La at 3.25 to 3.39 Å [more Ni from 3.36 Å]. B1, B2, B3 and B4 have 7 Ni at 2.02 to 2.19 Å and 1 La at 3.11 to 3.34 Å.", "Formation energy: −0.388 eV per atom, from double hcp La (space group P6_3/mmc), ferromagnetic fcc Ni (space group Fm-3m) and α-rhombohedral B (space group R-3m).", "Magnetism: no moments. No lower state came from starting with parallel or opposed spins.", "Band gap (RPBE): none, so it is a metal. The density of states at the Fermi level, averaged over about 0.1 eV, is 0.47 per eV per atom."]}, "run_times": {"this_calculation": ["The learned potential PET-OMat, first guess at the structure, which DFT may not use (38 atoms): 15 s on 4 vCPUs (AMD EPYC).", "RPBE single point, 2 runs (38 atoms): 35 s (96 k-points, light settings) and 59 s (32 k-points, spin-polarised) on 4 vCPUs (AMD EPYC).", "RPBE single point, 14 runs: from 26 s (38 atoms, 96 k-points, spin-polarised, light settings) to 2.0 min (76 atoms, 48 k-points, spin-polarised, light settings) on 16 vCPUs, summing to 11 min.", "RPBE relaxation (38 atoms, 108 k-points, 6 steps): 1.8 min on 16 vCPUs (AMD EPYC).", "RPBE single point with band energies (38 atoms, 144 k-points, bands at 122 k-points): 92 s on 16 vCPUs (AMD EPYC).", "Together these used 4.0 vCPU-hours."]}}